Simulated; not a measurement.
{"formula": "GdS2Br2", "space_group": "P-1", "property": "band gap", "method": {"name": "HSE06, without phonons or spin–orbit coupling", "program": "dft", "known_error": "In our tests on 150 semiconductors to which it gave 1 to 4 eV, HSE06 missed the measured gap by 0.3 eV on average, and was up to about 1 eV too narrow in ionic ones."}, "notes": ["HSE06's band edges were sought on its k-mesh, at points where the ground state's bands lie at or near their edges, and where its own levels pointed to a narrower gap. So a place that symmetry doesn't fix is usually taken from those bands, and is only rough.", "HSE06 with spin–orbit coupling isn't set up here for magnets.", "Coordinates of k are in the reciprocal axes of the conventional cell.", "The remaining notes are on the crystal's structure and ground state.", "r²SCAN+rVV10 can choose the wrong magnetic order, or give one to a crystal that really has none."], "caution": "The crystal's structure or ground state is in some doubt; see the notes after the results.", "values": {"band_gap_eV": 2.42, "gap_type": "indirect", "valence_top_at": "zone-boundary point k = (0.5, −0.5, 0.5)", "conduction_bottom_at": "near k = (−0.06, 0.15, 0.17)", "least_direct_gap_eV": 2.47, "least_direct_gap_at": "near k = (0.06, 0.28, −0.43)", "band_gap_with_spin_orbit_eV": null}, "structure": {"cell": {"a": 7.362, "b": 7.691, "c": 7.515, "alpha": 117.46, "beta": 89.3, "gamma": 118.65}, "sites": [["Gd", "2i", 0.1667, 0.3349, 0.4983], ["S", "2i", 0.0475, 0.1559, 0.7682], ["S", "2i", 0.2114, 0.9651, 0.4385], ["Br", "2i", 0.1453, 0.7187, 0.7822], ["Br", "2i", 0.413, 0.3893, 0.2164]], "relaxed_in": "r²SCAN+rVV10", "starting_structure": "a calculated one from the Alexandria database"}, "ground_state": {"method": "r²SCAN+rVV10", "program": "dft", "energy_above_hull_meV_per_atom": 66, "band_gap_eV": 1.73, "magnetic_order": "antiferromagnetic", "kind_of_order_is_decided_in_this_method": false}, "notes_on_the_results": {"notes": ["The remaining notes are on the crystal's structure and ground state.", "The magnetic order is undecided, since the lowest states are too close to rank with confidence.", "The gap depends on the order: in r²SCAN+rVV10 and on the same k-points, another state, with a net moment of 7.0 μB per formula unit, has a gap that is 0.08 eV narrower."]}, "run_times": {"this_property": ["HSE06 single point with band energies (10 atoms, 3×3×3 k-mesh, bands at 11 k-points, spin-polarised): 58 s on 16 vCPUs (AMD EPYC)."]}}